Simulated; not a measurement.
{"formula": "RbAgHgBr5", "space_group": "C2/c", "property": "relaxed structure and formation energy", "method": {"name": "r²SCAN+rVV10", "program": "dft"}, "notes": ["A learned potential took the relaxation's first steps, and DFT finished it. No distortion of lower symmetry was looked for, except any that an order of spins or orbitals brings, so the crystal may be unstable against one.", "The values with spin–orbit coupling rest on a further run, with no atom moved. All the others leave it out.", "The hull is built from a list of measured and predicted phases of these elements, in the same method. Most of those were relaxed by a learned potential and then loosely by DFT, which in a few left the potential's cell as it was.", "In our tests the cohesive energies of 22 transition metals missed by 0.4 eV per atom on average, and a compound carries its elements' errors in proportion.", "The states at the Fermi level are averaged over about 0.1 eV.", "A label such as Br1 counts that element's sites, in the structure's order.", "The formation energy is relative to bcc Rb, fcc Ag, solid Hg and solid Br₂.", "Our list of phases has no other structure of this formula, so none was compared.", "By the formula's charges, there are holes on its Ag, its Hg or its anions, which r²SCAN+rVV10 may spread too far. So the real crystal may have moments or a gap, as most other salts with such holes do in our calculations."], "values": {"formation_energy_eV_per_atom": -0.79, "energy_above_hull_meV_per_atom": 67, "cohesive_energy_eV_per_atom": 2.31, "band_gap_eV": 0.0, "states_at_fermi_level_per_eV_per_atom": 0.24, "unenhanced_sommerfeld_coefficient_mJ_per_K2_per_mol_of_atoms": 0.57, "density_g_per_cm3": 4.99, "volume_Å3_per_atom": 32.99, "magnetic_order": "none", "formation_energy_with_spin_orbit_eV_per_atom": -0.789, "band_gap_with_spin_orbit_eV": 0.0, "states_at_fermi_level_with_spin_orbit_per_eV_per_atom": 0.25, "dimensions_of_bonding": 3, "is_polar": false, "nearest_neighbours_Å": {"Hg–Br": 2.6, "Ag–Br": 2.61, "Rb–Br": 3.41}, "neighbours": {"Rb": "9 Br (7 at 3.41 to 3.55 and 2 at 4.15 Å)", "Ag": "6 Br (2 at 2.61, 2 at 2.62 and 2 at 3.03 Å) [AgBr₆ octahedron, uneven bonds, angles 81 to 99°]", "Hg": "4 Br (2 at 2.60 and 2 at 2.68 Å) [HgBr₄, with angles of 98, 101, 103 and 131°]", "Br1": "2 Ag at 2.61 Å (140° apart) and 1 Rb at 3.55 Å", "Br2": "1 Hg at 2.60 Å, 1 Ag at 3.03 Å (Hg–Br–Ag 132°) and 2 Rb at 3.41 and 3.44 Å", "Br3": "1 Ag at 2.62 Å, 1 Hg at 2.68 Å (Ag–Br–Hg 124°) and 2 Rb at 3.48 and 4.15 Å"}, "lowest_mixture_of_other_formulas": [{"formula": "RbAgBr3", "space_group": "Pm-3m", "share_of_atoms": 0.625, "formation_energy_eV_per_atom": -1.045, "structure_is_by_analogy": true}, {"formula": "HgBr2", "space_group": "Cmc2_1", "share_of_atoms": 0.375, "formation_energy_eV_per_atom": -0.542, "structure_is_from": "the Materials Project"}], "energy_above_that_mixture_meV_per_atom": 67}, "structure": {"cell": {"a": 8.465, "b": 13.464, "c": 9.83, "beta": 109.57}, "sites": [["Rb", "4e", 0, 0.3296, 0.25], ["Ag", "4a", 0, 0, 0], ["Hg", "4e", 0, 0.6645, 0.25], ["Br", "4e", 0, 0.0659, 0.25], ["Br", "8f", 0.0844, 0.2155, 0.5794], ["Br", "8f", 0.1822, 0.4629, 0.9519]], "relaxed_in": "r²SCAN+rVV10", "before_relaxation": {"source": "a calculated one from the Alexandria database", "space_group": "C2/c", "cell": {"a": 8.877, "b": 13.924, "c": 10.169, "beta": 111.73}, "sites": [["Rb", "4e", 0, 0.3256, 0.25], ["Ag", "4a", 0, 0, 0], ["Hg", "4e", 0, 0.6716, 0.25], ["Br", "4e", 0, 0.0573, 0.25], ["Br", "8f", 0.0878, 0.221, 0.5798], ["Br", "8f", 0.1907, 0.4629, 0.9369]]}}, "notes_on_the_results": {"notes": ["Through its 6 Br, Ag shares corners with 2 Ag (Ag–Br–Ag 140°) and 4 Hg. Through its 4 Br, Hg shares corners with 4 Ag. That count leaves out Rb.", "No lower state came from starting with parallel or opposed spins.", "It has no gap, as the valence and conduction bands overlap, by at least 0.31 eV.", "With spin–orbit coupling it has no gap, as the valence and conduction bands overlap by at least 0.29 eV. Without it there is none, as they overlap by at least 0.31 eV. The two overlaps come from different k-points, so a change in them needn't all be the coupling's."], "on_the_method": {"known_error": "On compounds with a large volume per atom in our tests, it missed measured formation enthalpies by 0.06 eV per atom and volumes by 1.7% on average. Its competing phases and elements may have used any of our builds. Put on one zero, their energies agreed within 0.13 meV per atom in nine of ten, but about one magnetic run in fifty ended in another state."}}, "run_times": {"relaxation_and_ground_state": ["The learned potential PET-MAD, first guess at the structure, which DFT may not use (16 atoms): 14 s on 4 vCPUs (AMD EPYC).", "r²SCAN+rVV10 single point, 13 runs: from 4 s (16 atoms, 48 k-points, light settings) to 66 s (32 atoms, 24 k-points, spin-polarised, light settings) on 16 vCPUs, summing to 5.1 min.", "r²SCAN+rVV10 relaxation (16 atoms, 84 k-points, 7 steps): 51 s on 16 vCPUs (Intel Xeon).", "r²SCAN+rVV10 single point with band energies, 3 runs (16 atoms, 100 k-points): from 18 s (bands at 38 k-points) to 36 s (bands at 166 k-points) on 16 vCPUs (Intel Xeon), summing to 84 s.", "r²SCAN+rVV10 single point with density of states (16 atoms, 45 k-points, 360-point k-mesh for the density of states): 24 s on 16 vCPUs (Intel Xeon).", "r²SCAN+rVV10+SOC single point with density of states (16 atoms, 45 k-points, 360-point k-mesh for the density of states): 85 s on 16 vCPUs (Intel Xeon).", "r²SCAN+rVV10+SOC single point with band energies (16 atoms, 45 k-points, bands at 12 k-points): 16 s on 16 vCPUs (AMD EPYC).", "Together these used 2.5 vCPU-hours."]}}